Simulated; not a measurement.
{"formula": "C12H14N2O", "space_group": "P2_1", "property": "spin–orbit splittings at the band edges", "method": {"name": "r²SCAN with spin–orbit coupling", "program": "dft", "known_error": "In our tests on 11 semiconductors with no atom heavier than tellurium, r²SCAN's split-off energies were typically 5% under the measured ones (in Carrier and Wei, arXiv:cond-mat/0403409), while its gaps are usually too narrow, and its spin splittings have had only one test against measurement (Sakano et al., arXiv:1205.3005)."}, "notes": ["The bands, and so the gap, were made self-consistent with spin–orbit coupling, with no atom moved.", "Coordinates of k are in the reciprocal axes of the conventional cell.", "The remaining notes are on the crystal's structure and ground state.", "In a crystal of molecules, the gap in r²SCAN+rVV10 was typically 35 to 45% narrower than by G₀W₀ in our tests."], "values": {"r²SCAN_gap_without_the_coupling_eV": 4.36, "r²SCAN_gap_with_the_coupling_eV": 4.36, "valence_top_at": "Γ", "conduction_bottom_at": "near k = (0, 0.46, 0.5)", "valence_spin_splitting_meV": 0, "valence_spin_splitting_coefficient_α_eV_Å": "under 0.05", "conduction_spin_splitting_meV": 0}, "structure": {"cell": {"a": 7.787, "b": 5.848, "c": 11.439, "beta": 90.06}, "sites": [["C", "2a", 0.02, 0, 0.3932], ["C", "2a", 0.063, 0.3407, 0.3188], ["C", "2a", 0.1095, 0.7994, 0.6711], ["C", "2a", 0.1687, 0.8899, 0.9902], ["C", "2a", 0.221, 0.0334, 0.0803], ["C", "2a", 0.244, 0.6758, 0.9768], ["C", "2a", 0.3284, 0.1075, 0.369], ["C", "2a", 0.3497, 0.9663, 0.1581], ["C", "2a", 0.3701, 0.6055, 0.0553], ["C", "2a", 0.4121, 0.2751, 0.454], ["C", "2a", 0.416, 0.1268, 0.2499], ["C", "2a", 0.4217, 0.749, 0.1457], ["H", "2a", 0.0482, 0.8337, 0.4295], ["H", "2a", 0.0709, 0.9475, 0.9294], ["H", "2a", 0.1336, 0.4858, 0.2858], ["H", "2a", 0.1645, 0.2021, 0.0884], ["H", "2a", 0.215, 0.9122, 0.6916], ["H", "2a", 0.2053, 0.565, 0.9053], ["H", "2a", 0.2847, 0.3764, 0.5923], ["H", "2a", 0.3429, 0.9337, 0.4025], ["H", "2a", 0.3875, 0.4502, 0.4237], ["H", "2a", 0.4038, 0.3033, 0.2197], ["H", "2a", 0.4312, 0.4406, 0.044], ["H", "2a", 0.4474, 0.5946, 0.7357], ["H", "2a", 0.4488, 0.7483, 0.5521], ["H", "2a", 0.4774, 0.1961, 0.7943], ["O", "2a", 0.3581, 0.2445, 0.5703], ["N", "2a", 0.1352, 0.5857, 0.6244], ["N", "2a", 0.1438, 0.1479, 0.3605]], "relaxed_in": "r²SCAN+rVV10", "starting_structure": "a measured one from the Crystallography Open Database"}, "ground_state": {"method": "r²SCAN+rVV10", "program": "dft", "energy_above_hull_meV_per_atom": 169, "magnetic_order": "none"}, "notes_on_the_results": {"notes": ["Without the coupling, neither edge is a threefold level that lies clear of the other bands, so no split-off energy is given.", "Spins at the valence edge: the band's two branches lie within 1 meV of each other. Near Γ they have no splitting that is linear in k, or one with a coefficient under 0.05 eV Å.", "Spins at the conduction edge: the band's two branches lie within 1 meV of each other. The edge lies 0.045 Å⁻¹ from the zone-boundary point k = (0, 0.5, 0.5), where time reversal makes them meet, and 6.3 meV lower than the band there. That is more than the splitting, so the edge has been moved by something else, and no linear coefficient describes it.", "The remaining notes are on the crystal's structure and ground state.", "Its volume ends 8% smaller than in the measured structure from which it began. The calculation leaves out thermal and zero-point expansion."]}, "run_times": {"this_property": ["r²SCAN single point, 2 runs (58 atoms): 7 s (18 k-points) and 19 s (80 k-points) on 16 vCPUs (AMD EPYC).", "r²SCAN single point with band energies, 4 runs (58 atoms, 18 k-points): from 9 s (bands at 19 k-points) to 23 s (bands at 59 k-points) on 16 vCPUs (AMD EPYC), summing to 63 s.", "r²SCAN+SOC single point with band energies (58 atoms, 18 k-points, with a search for the band edges over many further k-points): 2.5 min on 16 vCPUs (Intel Xeon).", "Together these used 64 vCPU-minutes."]}}